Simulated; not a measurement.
{"step": "Rh(Me-amd)(CO)2* → Rh(CH3NC(CH3)NCH2)(CO)2* + H*", "covered_by": "CH3*, 10 in the cell, or 6.4 a nm²", "abbreviations": {"Me-amd": "N,N'-dimethylacetamidinate, C4H9N2"}, "face": "Rh(111)", "about": "Part of a network of reactions for the thermal atomic layer deposition of Rh on itself. The slab was cut from the crystal at rev-vdW-DF2's lattice (a = 3.811 Å), and is 6.6 Å thick, with its lowest 50% of atoms held. In rev-vdW-DF2's tests of this slab with Cl, CO and an adatom, a finer k-mesh than the energies' moved an energy of adsorption by up to 0.01 eV (0.6%), a wider cell (where the site was the same) by 0.04 eV (2.1%), and more held layers by 0.06 eV (3.0%), where the percentages are of those energies' mean size. The clean slab has no moment in rev-vdW-DF2, but r²SCAN+rVV10 has a magnetic state that is 3 meV an atom lower, which isn't used.", "method": "Plane-wave PAW DFT in our DFT code. rev-vdW-DF2 made the structures and vibrations, from starts that learned potentials proposed, and r²SCAN+rVV10, optB88-vdW and RPBE are single points on those structures. optB88-vdW is close kin to rev-vdW-DF2, so their agreement shows little. RPBE has no dispersion, so it binds large fragments too weakly, to the slab and to each other. A star marks what is adsorbed. Energies are electronic, with no zero-point energy unless they say so. PET-MAD ran with D3 dispersion. The slab is Rh100, with its lowest 50 atoms held, in a cell of 1.57 nm² by 25 Å, with a dipole correction. Its k-mesh is 2×2 shifted for structures and 3×3 for energies, which are extrapolated from a Gaussian smearing of 0.2 eV. Each energy had a search for lower electronic states. rev-vdW-DF2's also tested for a magnet, and the other methods have spin only where it found one. In a bond or a structure the slab's atoms are marked (s) and the layer's (l), and z is from the slab's highest atom under the layer alone. Atoms count as bonded within 1.22 times the sum of their covalent radii plus 0.1 Å, and hollows of different stacking aren't told apart. Wavenumbers are with the slab held still, so by the reduced mass the stretch of a bond to one of its atoms is too low, by up to about half where that atom is much the lighter. The layer is held still too, so the stretch of a heavy atom's bond to one of its light atoms can be several times too low. The layer's copies are spectators, and whatever the equation names is added to them. Every structure has that same count, which stay whole on the slab but are arranged anew, and its energy is taken against the layer alone, as its own search arranged it, which needn't be the lowest way. What is added can squeeze the spectators into the rest of a small cell, which can cost more than on a wide face at this coverage. Only a metal atom that is added, bare or in a complex, may bond to spectators, and not if one of its ligands is their like. Any other bond to one counts as another species, and so as another step. Whether such a layer would form, or last at a process's temperature, isn't tested here. Each reactant and product is at its lowest found, in a cell of its own with the whole layer. But Rh(Me-amd)(CO)2* was sought by landing the free molecule, so a lower form may lie behind a barrier. A path may pass through such a form, and the values still count from the given one.", "the_layer_alone_in_rev-vdW-DF2": {"copies_by_their_bonds": {"C to 1 Rh": 5, "C to 3 Rh": 5}}, "search": "The learned potential PET-MAD began 18 scans and 40 guesses with the bonds half made, tried tops in 64 further arrangements of the spectators, and refined the lowest. DFT tried 2 of its lowest paths, and a lower one may exist. Moves between sites, of the spectators too, are taken to be faster than the step.", "known_errors": ["Against 15 barriers of small molecules on Ru, Rh, Ir and NiAl, derived from measurements (three are those of functionals that match molecular beams, one of them RPBE), the mean absolute error was 0.41 eV (46% of the mean size) in rev-vdW-DF2, 0.50 (55%) in r²SCAN+rVV10, 0.35 (39%) in optB88-vdW and 0.16 (18%) in RPBE. On average rev-vdW-DF2 put the 7 from the gas 0.56 eV (77%) too low, the 5 splittings on the surface 0.29 eV (31%) too low and the 3 recombinations 0.28 eV (22%) too high. In rev-vdW-DF2, 29 differences between them of over 0.2 eV (0.87 on average) were 58% off, and 86% had the right sign. So rev-vdW-DF2 missed our pass mark (0.2 eV and 25%, with differences under 50% off and 85% right in sign). RPBE met it. Trends between faces are barely tested. No measured case had a halogen, a precursor or a large ligand, or was on Mo or a silicide.", "In all 26 whole reactions that were checked against tabulated enthalpies (of metal halides, carbonyls and RuO₄), all four methods put the way from the gaseous precursor to the film too far uphill, by a mean 1.6 to 1.9 eV a molecule (47% to 57% of the mean size). Their spread doesn't show this error, and how it's shared among the steps is unknown.", "That check is of clean faces. Among spectators only two values were checked, water's binding among O on Ru and CO's barrier to burning among O on Rh (with 0.44 of a layer, against the measured 0.5), and the mean absolute error was 0.18 eV (20% of the mean size) in rev-vdW-DF2, 0.33 (37%) in r²SCAN+rVV10, 0.18 (21%) in optB88-vdW and 0.27 (30%) in RPBE. These are too few for a pass.", "A lower arrangement may exist. A fragment that is no step's reactant has seldom had such a start.", "Of 161 random states and tops on covered faces, a search twice as long from another seed found one lower by over 0.1 eV for 29 (18%), by 1.12 eV at most, and only a higher one for 25. It found one for 1 of the 2 that had none.", "In 14 random cases with no spin in the narrower cells, VASP's r²SCAN+rVV10 gave the saddles' heights over their two ends within 0.008 eV of this program's on average (1.0% of their mean size), and 0.04 eV at worst."], "outcome": "The top is a saddle that was converged on DFT's forces, with a negative curvature along its mode. DFT relaxations from its two sides gave the structures before and after it. Those could stop at 0.05 eV/Å, so either may be a shelf and no true minimum.", "top_above_the_reactants_eV": {"covered": {"rev-vdW-DF2": 0.94, "r²SCAN+rVV10": 0.97, "optB88-vdW": 0.95, "RPBE": 1.42, "range": "0.48 eV, 45% of their mean size (0.03 eV without RPBE)"}, "clean": {"rev-vdW-DF2": 0.7, "r²SCAN+rVV10": 0.82, "optB88-vdW": 0.71, "RPBE": 0.42}}, "top_above_the_free_molecule_eV": {"covered": {"rev-vdW-DF2": -1.56, "r²SCAN+rVV10": -2.01, "optB88-vdW": -1.71, "RPBE": 1.43, "range": "3.44 eV, 205% of their mean size (0.45 eV without RPBE)", "signs": "differ, but only by RPBE's"}, "clean": {"rev-vdW-DF2": -2.86, "r²SCAN+rVV10": -3.4, "optB88-vdW": -2.8, "RPBE": -0.56}}, "rise_of_the_top_from_the_clean_face_eV": {"rev-vdW-DF2": 1.3, "r²SCAN+rVV10": 1.4, "optB88-vdW": 1.09, "RPBE": 1.99, "range": "0.90 eV, 62% of their mean size (0.31 eV without RPBE)", "signs": "agree"}, "rates": {"about": "By transition-state theory, at kT/h over the highest in free energy of the top and the two sides, with no tunnelling, diffusion or count of equivalent paths. Where two fragments meet, a constant is per site, and is to be multiplied by both coverages. The adsorbate's atoms vibrate harmonically on a rigid slab, with imaginary modes and those under 50 cm⁻¹ raised to that, which understates the entropy of what is loosely bound. They leave out the layer's own vibrations and the entropy of its arrangements. The products apart have no energy here, so no rise to them is counted.", "°C": [200, 300, 400], "forward": {"rev-vdW-DF2_zero_point_change_to_the_top_eV": -0.2, "rev-vdW-DF2_prefactor_over_the_top_at_300_°C_per_s": "3.9e+12", "log10_rate_constant_per_s": {"rev-vdW-DF2": [4.6, 6.1, 7.1], "r²SCAN+rVV10": [4.3, 5.8, 6.9], "optB88-vdW": [4.5, 6.0, 7.0], "RPBE": [-0.5, 1.8, 3.5], "range": [5.1, 4.3, 3.6], "range_without_RPBE": [0.3, 0.3, 0.2]}}, "from_the_gas": {"about": "Of an ideal gas that is trapped at every collision, and then either leaves or takes this step, on 15 sites a nm². It assumes a free way to where the path begins, which may be a ready hole in the layer, so the real chance may be orders of magnitude lower.", "collisions_per_site_and_s_at_10_Pa": [5200.0, 4700.0, 4300.0], "log10_chance_per_collision_if_the_way_in_is_free": {"rev-vdW-DF2": [0.0, 0.0, 0.0], "r²SCAN+rVV10": [0.0, 0.0, 0.0], "optB88-vdW": [0.0, 0.0, 0.0], "RPBE": [-21.8, -19.2, -17.4], "range": [21.8, 19.2, 17.4], "range_without_RPBE": [0.0, 0.0, 0.0]}}}, "in_rev-vdW-DF2": {"apart": {"Rh(Me-amd)(CO)2*": "Rh to 3 Rh; C to 1 Rh (×2)"}, "along_the_path": {"before": {"eV_against_the_top_on_the_structures_mesh": -0.83, "parting_C13–H16_Å": 1.1, "bonded": "Rh to 3 Rh; C to 1 Rh (×2)"}, "top": {"eV_against_the_top_on_the_structures_mesh": 0.0, "parting_C13–H16_Å": 1.56, "bonded": "Rh to 3 Rh; C to 1 Rh (×3); H to 2 Rh"}, "after": {"eV_against_the_top_on_the_structures_mesh": -0.41, "parting_C13–H16_Å": 2.23, "bonded": "Rh to 3 Rh; C to 1 Rh (×3); H to 3 Rh"}}, "at_the_top": {"bonds_to_the_slab_Å": {"Rh1–Rh(s)": [2.55, 2.67, 2.74], "C13–Rh(s)": [2.44], "H16–Rh(s)": [1.68, 2.0], "C17–Rh(s)": [1.95], "C19–Rh(s)": [1.91]}, "own_bonds_Å": {"Rh1–N6": 2.13, "C2–N6": 1.45, "N6–C7": 1.33, "C7–C8": 1.49, "Rh1–N12": 2.05, "C7–N12": 1.35, "N12–C13": 1.38, "Rh1–C17": 2.04, "C17–O18": 1.19, "Rh1–C19": 2.04, "C19–O20": 1.19}, "bader_charge_e": -0.32, "bader_charges_e": {"Rh1": 0.57, "C2": 0.36, "N6": -1.1, "C7": 1.02, "C8": 0.01, "N12": -1.15, "C13": 0.37, "C17": 0.78, "O18": -1.11, "C19": 0.8, "O20": -1.11}, "work_function_eV": {"the_layer_alone": 4.37, "with_it": 4.19}, "wavenumbers_cm-1": "858i 65 72 87 94 100 107 113 121 127 134 167 206 221 231 243 266 284 299 362 388 402 425 440 464 490 514 531 563 591 723 798 934 1000 1040 1067 1084 1120 1167 1234 1349 1380 1405 1411 1416 1426 1441 1466 1508 1633 1759 1771 2892 2929 2936 2946 2998 3025 3030 3045", "to_the_nearest_spectators_Å": ["H14–H(l) 2.29", "H4–H(l) 2.30", "H9–H(l) 2.34"], "structure_Å": "Rh1 0.00 0.00 2.07; C2 -2.47 -0.37 4.35; H3 -2.10 -0.39 5.39; H4 -2.57 -1.41 4.00; H5 -3.48 0.09 4.35; N6 -1.57 0.34 3.47; C7 -1.25 1.62 3.63; C8 -1.89 2.55 4.60; H9 -2.97 2.63 4.42; H10 -1.45 3.56 4.54; H11 -1.75 2.17 5.63; N12 -0.19 1.90 2.83; C13 0.38 3.08 2.42; H14 1.47 3.04 2.34; H15 0.05 3.97 2.98; H16 -0.16 3.91 1.21; C17 0.03 -2.04 2.03; O18 -0.04 -2.80 2.94; C19 2.01 0.28 1.89; O20 2.73 0.30 2.84; Rh(s) 1.65 0.48 0.03; Rh(s) -1.13 0.50 -0.17; Rh(s) 0.21 -1.89 0.10; Rh(s) 0.27 2.83 0.00; Rh(s) -1.14 5.15 -0.02; H(l) 3.56 3.98 2.31; H(l) -2.77 -2.26 1.88; H(l) -3.83 2.29 2.27"}}, "doubts": ["The barrier to getting through the layer from the gas has no estimate here, and may be what limits this step."], "notes_on_the_results": {"doubts": ["Rh(Me-amd)(CO)2* on the clean face has a ligand that touches its Rh only by another atom than the usual C, which is 2.60 Å away."]}, "run_times": ["a search for a fragment's layers with the learned potential PET-MAD (200 atoms): 8,396 s on 16 vCPUs (Intel Xeon).", "anneals by molecular dynamics, and relaxations with a learned potential, and not DFT (140 atoms): 121 s on one shared H100.", "relaxations with a learned potential, and not DFT (140 atoms): 2 s on one shared H100.", "rev-vdW-DF2 relaxation of a slab in our DFT code, 4 runs (140 atoms): 254 to 382 s each on 16 vCPUs (Intel Xeon).", "rev-vdW-DF2 single point on a slab in our DFT code, with a search for lower electronic states, 4 runs (140 to 160 atoms): 83 to 2,785 s each on 16 vCPUs (AMD EPYC, Intel Xeon).", "a search for a fragment's poses with the learned potential PET-MAD (120 atoms): 2,304 s on 16 vCPUs (AMD EPYC).", "a search for a step's saddles with the learned potential PET-MAD, 2 runs (120 to 160 atoms): 1,268 to 2,294 s each on 16 vCPUs (AMD EPYC).", "a search for a fragment's poses among spectators with the learned potential PET-MAD (160 atoms): 1,829 s on 16 vCPUs (Intel Xeon).", "rev-vdW-DF2 search for a saddle and its ends in our DFT code, with the learned potential PET-MAD choosing the steps (160 atoms): 2,536 s on 16 vCPUs (AMD EPYC).", "r²SCAN+rVV10 single point on a slab in our DFT code, with a search for lower electronic states, 2 runs (140 to 160 atoms): 550 to 771 s each on 16 vCPUs (AMD EPYC, Intel Xeon).", "optB88-vdW single point on a slab in our DFT code, with a search for lower electronic states, 2 runs (140 to 160 atoms): 125 to 192 s each on 16 vCPUs (AMD EPYC).", "RPBE single point on a slab in our DFT code, with a search for lower electronic states, 2 runs (140 to 160 atoms): 168 to 363 s each on 16 vCPUs (Intel Xeon).", "rev-vdW-DF2 force constants of an adsorbate by finite differences in our DFT code, 4 runs (160 atoms): 1,080 to 1,613 s each on 16 vCPUs (AMD EPYC, Intel Xeon)."]}